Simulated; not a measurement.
{"series": "the passivants of one O vacancy (at O194, a vacancy of O) in a stack of amorphous Al₂O₃ on amorphous SiO₂, by the passivant", "what_changes": "the passivant", "about": "These values are gathered from the members' own records, and the series may have further members that aren't given here. A pair of members is compared in the methods that have both. The methods disagree on it if two put it in opposite orders, each by more than any stated margin, and it's otherwise too close to tell if one is within that margin. Signs are counted likewise. A percentage is null where the mean size is within the margin. Agreement between methods doesn't show that they're right.", "quantities": [{"quantity": "the energy that passivation takes up, in eV, with atoms exchanged with their elements and the Fermi level at mid-gap in amorphous Al₂O₃", "methods_and_checks": ["Plane-wave PAW DFT, with waves that fade out about a cutoff of 510 eV and end at 561, the one k-point (¼, ¼, ¼) and 0.01 eV of Gaussian smearing. The meta-GGA r²SCAN and the screened hybrid HSE06 each relaxed all the atoms, at a fixed lattice. The learned potential PET-MAD proposed the forms. Each defect is in its lowest held charge, and a group such as OH is whole unless a note says otherwise. A layer's band edges are calculated apart, in the same functional on a k-mesh, and lined up by the potential at its inner atoms. They are the bulk material's, and lack a thin layer's confinement, though a monolayer's are those of the lone sheet. A crystal's have r²SCAN's shift from spin–orbit coupling, which nothing else has, and a glass's lie in the tails of its bands. Against 10 measured activation energies of H₂'s reaction with dangling bonds and of the H's loss, with zero-point terms, HSE06 was 0.35 eV off on average (16% of their size). That missed our marks, but beat predicting no change between like cases. The others' mean misses were: HISS 0.36 eV (17%), r²SCAN 0.39 eV (18%). At the Si and Ge of a channel, its barriers counted from H₂ in the gas were on average 0.33 eV too low (21%), and its energies to free an H atom 0.48 eV too high (18%). Some of the measured barriers count from H₂ dissolved in the oxide, which could move that first error by 0.1 eV (6%) either way. Those are all in Si, SiGe, SiC or SiO₂, and no other material's, passivant's or step's energy was checked. r²SCAN's anharmonic X–H stretches were on average 2.6% from 12 measured ones, some of them on free surfaces. That failed our check, as it did no better between like cases than predicting no change. Against 10 measured levels of dangling bonds at Si and SiC under SiO₂, HSE06 was 0.58 eV off on average (28% of the gap). That failed our check, as it did no better between like cases than predicting no change. On Si its +1/0 levels were on average 0.31 eV too low (28%), and its 0/−1 levels 0.13 eV too high (12%). On SiC those of a C adatom over a second-layer C, which may not be the measured centre, were 2.01 eV too high (62%). Against 46 measured levels of main-group defects in bulk crystals, placed in the middle of such stacks' channels, HSE06 gave a value for 43, and was 0.13 eV off on average (7% of the gap). That missed our marks, but beat predicting no change between like cases. Against 24 measured levels of transition metals placed likewise, HSE06 was 0.18 eV off on average (13% of the gap). That passed our check. Against 9 measured levels in insulators, which are less surely assigned, HSE06 gave a value for 7, and was 0.54 eV off on average (8% of the insulator's calculated gap), mostly too low. That missed our marks, but beat predicting no change between like cases. Against 36 measured valence offsets at insulators, HSE06 was 0.73 eV off on average (36% of their size), mostly too low. That missed our marks, but beat predicting no change between like cases. HSE06's isotropic hyperfine couplings were a median of 22% from 9 measured ones. That missed our marks, but beat predicting no change between like cases."], "members": [{"member": "2 H", "note": "At mid-gap HSE06 has the charge +2 when bare, and +2 with the passivant. In HSE06's charge +4 the passivant has left the vacancy's neighbours, and bonds only to O72 and O224. That charge's energies and levels are those of the open vacancy with the passivant beside it. In HSE06's charge +3 the passivant has left the vacancy's neighbours, and bonds only to O72 and O224. That charge's energies and levels are those of the open vacancy with the passivant beside it. In HSE06's charge +2 the added atoms are a molecule, H₂, with no bond to the stack. So they don't passivate it, and their binding energy is that molecule's own bond, less the cost of its place there. In HSE06's charge +1 the added atoms are a molecule, H₂, with no bond to the stack. So they don't passivate it, and their binding energy is that molecule's own bond, less the cost of its place there. Bare: In r²SCAN charge +2 lies 0.91 eV lower, by its relaxation alone, once the defect has moved to a site nearby, which isn't counted here. With the passivant: In HSE06 these atoms have left their sites in the clean stack, by up to 1.7 Å: in charge +2, Al13 and O188. The energies and levels of such a charge include that rearrangement. With the passivant: In HSE06's charge +2 the stack has rebonded well beyond the defect, and an atom over 5 Å away has moved by over 1 Å. Its energy and levels include that rearrangement. With the passivant: In HSE06 the far atoms' potential fits the model of charge +4 poorly, so its correction is less sure."}, {"member": "F", "note": "At mid-gap HSE06 has the charge +2 when bare, and +1 with the passivant. Bare: In r²SCAN charge +2 lies 0.91 eV lower, by its relaxation alone, once the defect has moved to a site nearby, which isn't counted here. With the passivant: In HSE06 these atoms have left their sites in the clean stack, by up to 1.9 Å: in charge −1, F236. The energies and levels of such a charge include that rearrangement. With the passivant: In HSE06's charge −1 the stack has rebonded well beyond the defect, and an atom over 5 Å away has moved by over 1 Å. Its energy and levels include that rearrangement."}, {"member": "H", "note": "At mid-gap HSE06 has the charge +2 when bare, and +1 with the passivant. In HSE06's charge +3 the passivant has left the vacancy's neighbours, and bonds only to O96. That charge's energies and levels are those of the open vacancy with the passivant beside it. In HSE06's charge +2 the passivant has left the vacancy's neighbours, and bonds only to O71. That charge's energies and levels are those of the open vacancy with the passivant beside it. This site's other passivants may count from the higher form, so their energies needn't compare with these. Bare: In HSE06 these atoms have left their sites in the clean stack, by up to 1.7 Å: in charge +2, Al13 and O188; in charge −1 and −2, Al13. The energies and levels of such a charge include that rearrangement. Bare: In HSE06's charge +2, −1 and −2 the stack has rebonded well beyond the defect, and an atom over 5 Å away has moved by over 1 Å. Its energy and levels include that rearrangement. With the passivant: In HSE06 these atoms have left their sites in the clean stack, by up to 2.7 Å: in charge +3, Al13 and O188; in charge 0, H236; in charge −1, H236 and Al13. The energies and levels of such a charge include that rearrangement. With the passivant: In HSE06's charge +3 and −1 the stack has rebonded well beyond the defect, and an atom over 5 Å away has moved by over 1 Å. Its energy and levels include that rearrangement. With the passivant: In HSE06 the far atoms' potential fits the model of charge −1 poorly, so its correction is less sure. "}]}, {"quantity": "the level +3/+2 with the passivant, in eV over the valence edge of amorphous Al₂O₃", "methods_and_checks": ["Plane-wave PAW DFT, with waves that fade out about a cutoff of 510 eV and end at 561, the one k-point (¼, ¼, ¼) and 0.01 eV of Gaussian smearing. The meta-GGA r²SCAN and the screened hybrid HSE06 each relaxed all the atoms, at a fixed lattice. The learned potential PET-MAD proposed the forms. Each defect is in its lowest held charge, and a group such as OH is whole unless a note says otherwise. A layer's band edges are calculated apart, in the same functional on a k-mesh, and lined up by the potential at its inner atoms. They are the bulk material's, and lack a thin layer's confinement, though a monolayer's are those of the lone sheet. A crystal's have r²SCAN's shift from spin–orbit coupling, which nothing else has, and a glass's lie in the tails of its bands. Against 10 measured activation energies of H₂'s reaction with dangling bonds and of the H's loss, with zero-point terms, HSE06 was 0.35 eV off on average (16% of their size). That missed our marks, but beat predicting no change between like cases. The others' mean misses were: HISS 0.36 eV (17%), r²SCAN 0.39 eV (18%). At the Si and Ge of a channel, its barriers counted from H₂ in the gas were on average 0.33 eV too low (21%), and its energies to free an H atom 0.48 eV too high (18%). Some of the measured barriers count from H₂ dissolved in the oxide, which could move that first error by 0.1 eV (6%) either way. Those are all in Si, SiGe, SiC or SiO₂, and no other material's, passivant's or step's energy was checked. r²SCAN's anharmonic X–H stretches were on average 2.6% from 12 measured ones, some of them on free surfaces. That failed our check, as it did no better between like cases than predicting no change. Against 10 measured levels of dangling bonds at Si and SiC under SiO₂, HSE06 was 0.58 eV off on average (28% of the gap). That failed our check, as it did no better between like cases than predicting no change. On Si its +1/0 levels were on average 0.31 eV too low (28%), and its 0/−1 levels 0.13 eV too high (12%). On SiC those of a C adatom over a second-layer C, which may not be the measured centre, were 2.01 eV too high (62%). Against 46 measured levels of main-group defects in bulk crystals, placed in the middle of such stacks' channels, HSE06 gave a value for 43, and was 0.13 eV off on average (7% of the gap). That missed our marks, but beat predicting no change between like cases. Against 24 measured levels of transition metals placed likewise, HSE06 was 0.18 eV off on average (13% of the gap). That passed our check. Against 9 measured levels in insulators, which are less surely assigned, HSE06 gave a value for 7, and was 0.54 eV off on average (8% of the insulator's calculated gap), mostly too low. That missed our marks, but beat predicting no change between like cases. Against 36 measured valence offsets at insulators, HSE06 was 0.73 eV off on average (36% of their size), mostly too low. That missed our marks, but beat predicting no change between like cases. HSE06's isotropic hyperfine couplings were a median of 22% from 9 measured ones. That missed our marks, but beat predicting no change between like cases."], "members": [{"member": "2 H", "note": "In HSE06 these two charges are never the lowest together. In HSE06's charge +4 the passivant has left the vacancy's neighbours, and bonds only to O72 and O224. That charge's energies and levels are those of the open vacancy with the passivant beside it. In HSE06's charge +3 the passivant has left the vacancy's neighbours, and bonds only to O72 and O224. That charge's energies and levels are those of the open vacancy with the passivant beside it. In HSE06's charge +2 the added atoms are a molecule, H₂, with no bond to the stack. So they don't passivate it, and their binding energy is that molecule's own bond, less the cost of its place there. In HSE06's charge +1 the added atoms are a molecule, H₂, with no bond to the stack. So they don't passivate it, and their binding energy is that molecule's own bond, less the cost of its place there. Bare: In r²SCAN charge +2 lies 0.91 eV lower, by its relaxation alone, once the defect has moved to a site nearby, which isn't counted here. With the passivant: In HSE06 these atoms have left their sites in the clean stack, by up to 1.7 Å: in charge +2, Al13 and O188. The energies and levels of such a charge include that rearrangement. With the passivant: In HSE06's charge +2 the stack has rebonded well beyond the defect, and an atom over 5 Å away has moved by over 1 Å. Its energy and levels include that rearrangement. With the passivant: In HSE06 the far atoms' potential fits the model of charge +4 poorly, so its correction is less sure.", "HSE06": 0.13, "HISS": 0.73, "TASK": -1.37, "r²SCAN": -0.85}, {"member": "H", "note": "In HSE06 these two charges are never the lowest together. In HSE06's charge +3 the passivant has left the vacancy's neighbours, and bonds only to O96. That charge's energies and levels are those of the open vacancy with the passivant beside it. In HSE06's charge +2 the passivant has left the vacancy's neighbours, and bonds only to O71. That charge's energies and levels are those of the open vacancy with the passivant beside it. This site's other passivants may count from the higher form, so their energies needn't compare with these. Bare: In HSE06 these atoms have left their sites in the clean stack, by up to 1.7 Å: in charge +2, Al13 and O188; in charge −1 and −2, Al13. The energies and levels of such a charge include that rearrangement. Bare: In HSE06's charge +2, −1 and −2 the stack has rebonded well beyond the defect, and an atom over 5 Å away has moved by over 1 Å. Its energy and levels include that rearrangement. With the passivant: In HSE06 these atoms have left their sites in the clean stack, by up to 2.7 Å: in charge +3, Al13 and O188; in charge 0, H236; in charge −1, H236 and Al13. The energies and levels of such a charge include that rearrangement. With the passivant: In HSE06's charge +3 and −1 the stack has rebonded well beyond the defect, and an atom over 5 Å away has moved by over 1 Å. Its energy and levels include that rearrangement. With the passivant: In HSE06 the far atoms' potential fits the model of charge −1 poorly, so its correction is less sure. ", "HSE06": 4.44, "HISS": 5.17, "TASK": 3.14, "r²SCAN": 3.45}], "agreement": {"margin": 0.05, "HISS against HSE06": {"on_each_member's_sign": {"agree": 2, "disagree": 0}, "on_each_pair's_order": {"agree": 1, "disagree": 0}, "mean_difference": 0.665, "mean_absolute_difference_as_percent_of_the_mean_size": 29.1, "mean_absolute_difference_in_changes_between_members_as_percent_of_their_mean_size": 3.0}, "TASK against HSE06": {"on_each_member's_sign": {"agree": 1, "disagree": 1}, "on_each_pair's_order": {"agree": 1, "disagree": 0}, "mean_difference": -1.4, "mean_absolute_difference_as_percent_of_the_mean_size": 61.3, "mean_absolute_difference_in_changes_between_members_as_percent_of_their_mean_size": 4.6}, "r²SCAN against HSE06": {"on_each_member's_sign": {"agree": 1, "disagree": 1}, "on_each_pair's_order": {"agree": 1, "disagree": 0}, "mean_difference": -0.985, "mean_absolute_difference_as_percent_of_the_mean_size": 43.1, "mean_absolute_difference_in_changes_between_members_as_percent_of_their_mean_size": 0.2}}}, {"quantity": "the level +2/+1 with the passivant, in eV over the valence edge of amorphous Al₂O₃", "methods_and_checks": ["Plane-wave PAW DFT, with waves that fade out about a cutoff of 510 eV and end at 561, the one k-point (¼, ¼, ¼) and 0.01 eV of Gaussian smearing. The meta-GGA r²SCAN and the screened hybrid HSE06 each relaxed all the atoms, at a fixed lattice. The learned potential PET-MAD proposed the forms. Each defect is in its lowest held charge, and a group such as OH is whole unless a note says otherwise. A layer's band edges are calculated apart, in the same functional on a k-mesh, and lined up by the potential at its inner atoms. They are the bulk material's, and lack a thin layer's confinement, though a monolayer's are those of the lone sheet. A crystal's have r²SCAN's shift from spin–orbit coupling, which nothing else has, and a glass's lie in the tails of its bands. Against 10 measured activation energies of H₂'s reaction with dangling bonds and of the H's loss, with zero-point terms, HSE06 was 0.35 eV off on average (16% of their size). That missed our marks, but beat predicting no change between like cases. The others' mean misses were: HISS 0.36 eV (17%), r²SCAN 0.39 eV (18%). At the Si and Ge of a channel, its barriers counted from H₂ in the gas were on average 0.33 eV too low (21%), and its energies to free an H atom 0.48 eV too high (18%). Some of the measured barriers count from H₂ dissolved in the oxide, which could move that first error by 0.1 eV (6%) either way. Those are all in Si, SiGe, SiC or SiO₂, and no other material's, passivant's or step's energy was checked. r²SCAN's anharmonic X–H stretches were on average 2.6% from 12 measured ones, some of them on free surfaces. That failed our check, as it did no better between like cases than predicting no change. Against 10 measured levels of dangling bonds at Si and SiC under SiO₂, HSE06 was 0.58 eV off on average (28% of the gap). That failed our check, as it did no better between like cases than predicting no change. On Si its +1/0 levels were on average 0.31 eV too low (28%), and its 0/−1 levels 0.13 eV too high (12%). On SiC those of a C adatom over a second-layer C, which may not be the measured centre, were 2.01 eV too high (62%). Against 46 measured levels of main-group defects in bulk crystals, placed in the middle of such stacks' channels, HSE06 gave a value for 43, and was 0.13 eV off on average (7% of the gap). That missed our marks, but beat predicting no change between like cases. Against 24 measured levels of transition metals placed likewise, HSE06 was 0.18 eV off on average (13% of the gap). That passed our check. Against 9 measured levels in insulators, which are less surely assigned, HSE06 gave a value for 7, and was 0.54 eV off on average (8% of the insulator's calculated gap), mostly too low. That missed our marks, but beat predicting no change between like cases. Against 36 measured valence offsets at insulators, HSE06 was 0.73 eV off on average (36% of their size), mostly too low. That missed our marks, but beat predicting no change between like cases. HSE06's isotropic hyperfine couplings were a median of 22% from 9 measured ones. That missed our marks, but beat predicting no change between like cases."], "members": [{"member": "2 H", "note": "In HSE06 these two charges are never the lowest together. In HSE06's charge +4 the passivant has left the vacancy's neighbours, and bonds only to O72 and O224. That charge's energies and levels are those of the open vacancy with the passivant beside it. In HSE06's charge +3 the passivant has left the vacancy's neighbours, and bonds only to O72 and O224. That charge's energies and levels are those of the open vacancy with the passivant beside it. In HSE06's charge +2 the added atoms are a molecule, H₂, with no bond to the stack. So they don't passivate it, and their binding energy is that molecule's own bond, less the cost of its place there. In HSE06's charge +1 the added atoms are a molecule, H₂, with no bond to the stack. So they don't passivate it, and their binding energy is that molecule's own bond, less the cost of its place there. Bare: In r²SCAN charge +2 lies 0.91 eV lower, by its relaxation alone, once the defect has moved to a site nearby, which isn't counted here. With the passivant: In HSE06 these atoms have left their sites in the clean stack, by up to 1.7 Å: in charge +2, Al13 and O188. The energies and levels of such a charge include that rearrangement. With the passivant: In HSE06's charge +2 the stack has rebonded well beyond the defect, and an atom over 5 Å away has moved by over 1 Å. Its energy and levels include that rearrangement. With the passivant: In HSE06 the far atoms' potential fits the model of charge +4 poorly, so its correction is less sure.", "HSE06": 4.66, "HISS": 5.24, "TASK": 4.34, "r²SCAN": 3.71}, {"member": "H", "note": "In HSE06 these two charges are never the lowest together. In HSE06's charge +3 the passivant has left the vacancy's neighbours, and bonds only to O96. That charge's energies and levels are those of the open vacancy with the passivant beside it. In HSE06's charge +2 the passivant has left the vacancy's neighbours, and bonds only to O71. That charge's energies and levels are those of the open vacancy with the passivant beside it. This site's other passivants may count from the higher form, so their energies needn't compare with these. Bare: In HSE06 these atoms have left their sites in the clean stack, by up to 1.7 Å: in charge +2, Al13 and O188; in charge −1 and −2, Al13. The energies and levels of such a charge include that rearrangement. Bare: In HSE06's charge +2, −1 and −2 the stack has rebonded well beyond the defect, and an atom over 5 Å away has moved by over 1 Å. Its energy and levels include that rearrangement. With the passivant: In HSE06 these atoms have left their sites in the clean stack, by up to 2.7 Å: in charge +3, Al13 and O188; in charge 0, H236; in charge −1, H236 and Al13. The energies and levels of such a charge include that rearrangement. With the passivant: In HSE06's charge +3 and −1 the stack has rebonded well beyond the defect, and an atom over 5 Å away has moved by over 1 Å. Its energy and levels include that rearrangement. With the passivant: In HSE06 the far atoms' potential fits the model of charge −1 poorly, so its correction is less sure. ", "HSE06": 0.9, "HISS": 1.4, "TASK": -0.06, "r²SCAN": 0.03}], "agreement": {"margin": 0.05, "HISS against HSE06": {"on_each_member's_sign": {"agree": 2, "disagree": 0}, "on_each_pair's_order": {"agree": 1, "disagree": 0}, "mean_difference": 0.54, "mean_absolute_difference_as_percent_of_the_mean_size": 19.4}, "TASK against HSE06": {"on_each_member's_sign": {"agree": 1, "disagree": 1}, "on_each_pair's_order": {"agree": 1, "disagree": 0}, "mean_difference": -0.64, "mean_absolute_difference_as_percent_of_the_mean_size": 23.0, "mean_absolute_difference_in_changes_between_members_as_percent_of_their_mean_size": 17.0}, "r²SCAN against HSE06": {"on_each_member's_sign": {"agree": 1, "disagree": 0, "too_close_to_tell": 1}, "on_each_pair's_order": {"agree": 1, "disagree": 0}, "mean_difference": -0.91, "mean_absolute_difference_as_percent_of_the_mean_size": 32.7}}}, {"quantity": "the level +1/0 with the passivant, in eV over the valence edge of amorphous Al₂O₃", "methods_and_checks": ["Plane-wave PAW DFT, with waves that fade out about a cutoff of 510 eV and end at 561, the one k-point (¼, ¼, ¼) and 0.01 eV of Gaussian smearing. The meta-GGA r²SCAN and the screened hybrid HSE06 each relaxed all the atoms, at a fixed lattice. The learned potential PET-MAD proposed the forms. Each defect is in its lowest held charge, and a group such as OH is whole unless a note says otherwise. A layer's band edges are calculated apart, in the same functional on a k-mesh, and lined up by the potential at its inner atoms. They are the bulk material's, and lack a thin layer's confinement, though a monolayer's are those of the lone sheet. A crystal's have r²SCAN's shift from spin–orbit coupling, which nothing else has, and a glass's lie in the tails of its bands. Against 10 measured activation energies of H₂'s reaction with dangling bonds and of the H's loss, with zero-point terms, HSE06 was 0.35 eV off on average (16% of their size). That missed our marks, but beat predicting no change between like cases. The others' mean misses were: HISS 0.36 eV (17%), r²SCAN 0.39 eV (18%). At the Si and Ge of a channel, its barriers counted from H₂ in the gas were on average 0.33 eV too low (21%), and its energies to free an H atom 0.48 eV too high (18%). Some of the measured barriers count from H₂ dissolved in the oxide, which could move that first error by 0.1 eV (6%) either way. Those are all in Si, SiGe, SiC or SiO₂, and no other material's, passivant's or step's energy was checked. r²SCAN's anharmonic X–H stretches were on average 2.6% from 12 measured ones, some of them on free surfaces. That failed our check, as it did no better between like cases than predicting no change. Against 10 measured levels of dangling bonds at Si and SiC under SiO₂, HSE06 was 0.58 eV off on average (28% of the gap). That failed our check, as it did no better between like cases than predicting no change. On Si its +1/0 levels were on average 0.31 eV too low (28%), and its 0/−1 levels 0.13 eV too high (12%). On SiC those of a C adatom over a second-layer C, which may not be the measured centre, were 2.01 eV too high (62%). Against 46 measured levels of main-group defects in bulk crystals, placed in the middle of such stacks' channels, HSE06 gave a value for 43, and was 0.13 eV off on average (7% of the gap). That missed our marks, but beat predicting no change between like cases. Against 24 measured levels of transition metals placed likewise, HSE06 was 0.18 eV off on average (13% of the gap). That passed our check. Against 9 measured levels in insulators, which are less surely assigned, HSE06 gave a value for 7, and was 0.54 eV off on average (8% of the insulator's calculated gap), mostly too low. That missed our marks, but beat predicting no change between like cases. Against 36 measured valence offsets at insulators, HSE06 was 0.73 eV off on average (36% of their size), mostly too low. That missed our marks, but beat predicting no change between like cases. HSE06's isotropic hyperfine couplings were a median of 22% from 9 measured ones. That missed our marks, but beat predicting no change between like cases."], "members": [{"member": "2 H", "note": "In HSE06 these two charges are never the lowest together. In HSE06's charge +4 the passivant has left the vacancy's neighbours, and bonds only to O72 and O224. That charge's energies and levels are those of the open vacancy with the passivant beside it. In HSE06's charge +3 the passivant has left the vacancy's neighbours, and bonds only to O72 and O224. That charge's energies and levels are those of the open vacancy with the passivant beside it. In HSE06's charge +2 the added atoms are a molecule, H₂, with no bond to the stack. So they don't passivate it, and their binding energy is that molecule's own bond, less the cost of its place there. In HSE06's charge +1 the added atoms are a molecule, H₂, with no bond to the stack. So they don't passivate it, and their binding energy is that molecule's own bond, less the cost of its place there. Bare: In r²SCAN charge +2 lies 0.91 eV lower, by its relaxation alone, once the defect has moved to a site nearby, which isn't counted here. With the passivant: In HSE06 these atoms have left their sites in the clean stack, by up to 1.7 Å: in charge +2, Al13 and O188. The energies and levels of such a charge include that rearrangement. With the passivant: In HSE06's charge +2 the stack has rebonded well beyond the defect, and an atom over 5 Å away has moved by over 1 Å. Its energy and levels include that rearrangement. With the passivant: In HSE06 the far atoms' potential fits the model of charge +4 poorly, so its correction is less sure.", "HSE06": 1.76, "HISS": 2.39, "TASK": 1.08, "r²SCAN": 0.96}, {"member": "F", "note": "In HSE06 these two charges are never the lowest together. Bare: In r²SCAN charge +2 lies 0.91 eV lower, by its relaxation alone, once the defect has moved to a site nearby, which isn't counted here. With the passivant: In HSE06 these atoms have left their sites in the clean stack, by up to 1.9 Å: in charge −1, F236. The energies and levels of such a charge include that rearrangement. With the passivant: In HSE06's charge −1 the stack has rebonded well beyond the defect, and an atom over 5 Å away has moved by over 1 Å. Its energy and levels include that rearrangement.", "HSE06": 5.07, "HISS": 5.87, "TASK": 4.74, "r²SCAN": 4.09}, {"member": "H", "note": "In HSE06 these two charges are never the lowest together. In HSE06's charge +3 the passivant has left the vacancy's neighbours, and bonds only to O96. That charge's energies and levels are those of the open vacancy with the passivant beside it. In HSE06's charge +2 the passivant has left the vacancy's neighbours, and bonds only to O71. That charge's energies and levels are those of the open vacancy with the passivant beside it. This site's other passivants may count from the higher form, so their energies needn't compare with these. Bare: In HSE06 these atoms have left their sites in the clean stack, by up to 1.7 Å: in charge +2, Al13 and O188; in charge −1 and −2, Al13. The energies and levels of such a charge include that rearrangement. Bare: In HSE06's charge +2, −1 and −2 the stack has rebonded well beyond the defect, and an atom over 5 Å away has moved by over 1 Å. Its energy and levels include that rearrangement. With the passivant: In HSE06 these atoms have left their sites in the clean stack, by up to 2.7 Å: in charge +3, Al13 and O188; in charge 0, H236; in charge −1, H236 and Al13. The energies and levels of such a charge include that rearrangement. With the passivant: In HSE06's charge +3 and −1 the stack has rebonded well beyond the defect, and an atom over 5 Å away has moved by over 1 Å. Its energy and levels include that rearrangement. With the passivant: In HSE06 the far atoms' potential fits the model of charge −1 poorly, so its correction is less sure. ", "HSE06": 5.05, "HISS": 5.86, "TASK": 4.73, "r²SCAN": 4.12}], "agreement": {"margin": 0.05, "HISS against HSE06": {"on_each_member's_sign": {"agree": 3, "disagree": 0}, "on_each_pair's_order": {"agree": 2, "disagree": 0, "too_close_to_tell": 1}, "mean_difference": 0.747, "mean_absolute_difference_as_percent_of_the_mean_size": 18.9, "mean_absolute_difference_in_changes_between_members_as_percent_of_their_mean_size": 5.4}, "TASK against HSE06": {"on_each_member's_sign": {"agree": 3, "disagree": 0}, "on_each_pair's_order": {"agree": 2, "disagree": 0, "too_close_to_tell": 1}, "mean_difference": -0.443, "mean_absolute_difference_as_percent_of_the_mean_size": 11.2, "mean_absolute_difference_in_changes_between_members_as_percent_of_their_mean_size": 10.9}, "r²SCAN against HSE06": {"on_each_member's_sign": {"agree": 3, "disagree": 0}, "on_each_pair's_order": {"agree": 2, "disagree": 0, "too_close_to_tell": 1}, "mean_difference": -0.903, "mean_absolute_difference_as_percent_of_the_mean_size": 22.8, "mean_absolute_difference_in_changes_between_members_as_percent_of_their_mean_size": 5.4}}}, {"quantity": "the binding energy against the free atoms or radicals, in eV, with the Fermi level at mid-gap in amorphous Al₂O₃", "methods_and_checks": ["Plane-wave PAW DFT, with waves that fade out about a cutoff of 510 eV and end at 561, the one k-point (¼, ¼, ¼) and 0.01 eV of Gaussian smearing. The meta-GGA r²SCAN and the screened hybrid HSE06 each relaxed all the atoms, at a fixed lattice. The learned potential PET-MAD proposed the forms. Each defect is in its lowest held charge, and a group such as OH is whole unless a note says otherwise. A layer's band edges are calculated apart, in the same functional on a k-mesh, and lined up by the potential at its inner atoms. They are the bulk material's, and lack a thin layer's confinement, though a monolayer's are those of the lone sheet. A crystal's have r²SCAN's shift from spin–orbit coupling, which nothing else has, and a glass's lie in the tails of its bands. Against 10 measured activation energies of H₂'s reaction with dangling bonds and of the H's loss, with zero-point terms, HSE06 was 0.35 eV off on average (16% of their size). That missed our marks, but beat predicting no change between like cases. The others' mean misses were: HISS 0.36 eV (17%), r²SCAN 0.39 eV (18%). At the Si and Ge of a channel, its barriers counted from H₂ in the gas were on average 0.33 eV too low (21%), and its energies to free an H atom 0.48 eV too high (18%). Some of the measured barriers count from H₂ dissolved in the oxide, which could move that first error by 0.1 eV (6%) either way. Those are all in Si, SiGe, SiC or SiO₂, and no other material's, passivant's or step's energy was checked. r²SCAN's anharmonic X–H stretches were on average 2.6% from 12 measured ones, some of them on free surfaces. That failed our check, as it did no better between like cases than predicting no change. Against 10 measured levels of dangling bonds at Si and SiC under SiO₂, HSE06 was 0.58 eV off on average (28% of the gap). That failed our check, as it did no better between like cases than predicting no change. On Si its +1/0 levels were on average 0.31 eV too low (28%), and its 0/−1 levels 0.13 eV too high (12%). On SiC those of a C adatom over a second-layer C, which may not be the measured centre, were 2.01 eV too high (62%). Against 46 measured levels of main-group defects in bulk crystals, placed in the middle of such stacks' channels, HSE06 gave a value for 43, and was 0.13 eV off on average (7% of the gap). That missed our marks, but beat predicting no change between like cases. Against 24 measured levels of transition metals placed likewise, HSE06 was 0.18 eV off on average (13% of the gap). That passed our check. Against 9 measured levels in insulators, which are less surely assigned, HSE06 gave a value for 7, and was 0.54 eV off on average (8% of the insulator's calculated gap), mostly too low. That missed our marks, but beat predicting no change between like cases. Against 36 measured valence offsets at insulators, HSE06 was 0.73 eV off on average (36% of their size), mostly too low. That missed our marks, but beat predicting no change between like cases. HSE06's isotropic hyperfine couplings were a median of 22% from 9 measured ones. That missed our marks, but beat predicting no change between like cases."], "members": [{"member": "F", "note": "At mid-gap HSE06 has the charge +2 when bare, and +1 with the passivant. Bare: In r²SCAN charge +2 lies 0.91 eV lower, by its relaxation alone, once the defect has moved to a site nearby, which isn't counted here. With the passivant: In HSE06 these atoms have left their sites in the clean stack, by up to 1.9 Å: in charge −1, F236. The energies and levels of such a charge include that rearrangement. With the passivant: In HSE06's charge −1 the stack has rebonded well beyond the defect, and an atom over 5 Å away has moved by over 1 Å. Its energy and levels include that rearrangement."}, {"member": "H", "note": "At mid-gap HSE06 has the charge +2 when bare, and +1 with the passivant. In HSE06's charge +3 the passivant has left the vacancy's neighbours, and bonds only to O96. That charge's energies and levels are those of the open vacancy with the passivant beside it. In HSE06's charge +2 the passivant has left the vacancy's neighbours, and bonds only to O71. That charge's energies and levels are those of the open vacancy with the passivant beside it. This site's other passivants may count from the higher form, so their energies needn't compare with these. Bare: In HSE06 these atoms have left their sites in the clean stack, by up to 1.7 Å: in charge +2, Al13 and O188; in charge −1 and −2, Al13. The energies and levels of such a charge include that rearrangement. Bare: In HSE06's charge +2, −1 and −2 the stack has rebonded well beyond the defect, and an atom over 5 Å away has moved by over 1 Å. Its energy and levels include that rearrangement. With the passivant: In HSE06 these atoms have left their sites in the clean stack, by up to 2.7 Å: in charge +3, Al13 and O188; in charge 0, H236; in charge −1, H236 and Al13. The energies and levels of such a charge include that rearrangement. With the passivant: In HSE06's charge +3 and −1 the stack has rebonded well beyond the defect, and an atom over 5 Å away has moved by over 1 Å. Its energy and levels include that rearrangement. With the passivant: In HSE06 the far atoms' potential fits the model of charge −1 poorly, so its correction is less sure. "}]}, {"quantity": "the level +1/−1 with the passivant, in eV over the valence edge of amorphous Al₂O₃", "methods_and_checks": ["Plane-wave PAW DFT, with waves that fade out about a cutoff of 510 eV and end at 561, the one k-point (¼, ¼, ¼) and 0.01 eV of Gaussian smearing. The meta-GGA r²SCAN and the screened hybrid HSE06 each relaxed all the atoms, at a fixed lattice. The learned potential PET-MAD proposed the forms. Each defect is in its lowest held charge, and a group such as OH is whole unless a note says otherwise. A layer's band edges are calculated apart, in the same functional on a k-mesh, and lined up by the potential at its inner atoms. They are the bulk material's, and lack a thin layer's confinement, though a monolayer's are those of the lone sheet. A crystal's have r²SCAN's shift from spin–orbit coupling, which nothing else has, and a glass's lie in the tails of its bands. Against 10 measured activation energies of H₂'s reaction with dangling bonds and of the H's loss, with zero-point terms, HSE06 was 0.35 eV off on average (16% of their size). That missed our marks, but beat predicting no change between like cases. The others' mean misses were: HISS 0.36 eV (17%), r²SCAN 0.39 eV (18%). At the Si and Ge of a channel, its barriers counted from H₂ in the gas were on average 0.33 eV too low (21%), and its energies to free an H atom 0.48 eV too high (18%). Some of the measured barriers count from H₂ dissolved in the oxide, which could move that first error by 0.1 eV (6%) either way. Those are all in Si, SiGe, SiC or SiO₂, and no other material's, passivant's or step's energy was checked. r²SCAN's anharmonic X–H stretches were on average 2.6% from 12 measured ones, some of them on free surfaces. That failed our check, as it did no better between like cases than predicting no change. Against 10 measured levels of dangling bonds at Si and SiC under SiO₂, HSE06 was 0.58 eV off on average (28% of the gap). That failed our check, as it did no better between like cases than predicting no change. On Si its +1/0 levels were on average 0.31 eV too low (28%), and its 0/−1 levels 0.13 eV too high (12%). On SiC those of a C adatom over a second-layer C, which may not be the measured centre, were 2.01 eV too high (62%). Against 46 measured levels of main-group defects in bulk crystals, placed in the middle of such stacks' channels, HSE06 gave a value for 43, and was 0.13 eV off on average (7% of the gap). That missed our marks, but beat predicting no change between like cases. Against 24 measured levels of transition metals placed likewise, HSE06 was 0.18 eV off on average (13% of the gap). That passed our check. Against 9 measured levels in insulators, which are less surely assigned, HSE06 gave a value for 7, and was 0.54 eV off on average (8% of the insulator's calculated gap), mostly too low. That missed our marks, but beat predicting no change between like cases. Against 36 measured valence offsets at insulators, HSE06 was 0.73 eV off on average (36% of their size), mostly too low. That missed our marks, but beat predicting no change between like cases. HSE06's isotropic hyperfine couplings were a median of 22% from 9 measured ones. That missed our marks, but beat predicting no change between like cases."], "members": [{"member": "F", "note": "Bare: In r²SCAN charge +2 lies 0.91 eV lower, by its relaxation alone, once the defect has moved to a site nearby, which isn't counted here. With the passivant: In HSE06 these atoms have left their sites in the clean stack, by up to 1.9 Å: in charge −1, F236. The energies and levels of such a charge include that rearrangement. With the passivant: In HSE06's charge −1 the stack has rebonded well beyond the defect, and an atom over 5 Å away has moved by over 1 Å. Its energy and levels include that rearrangement.", "HSE06": 4.64, "HISS": 5.47, "TASK": 4.5, "r²SCAN": 3.79}, {"member": "H", "note": "In HSE06's charge +3 the passivant has left the vacancy's neighbours, and bonds only to O96. That charge's energies and levels are those of the open vacancy with the passivant beside it. In HSE06's charge +2 the passivant has left the vacancy's neighbours, and bonds only to O71. That charge's energies and levels are those of the open vacancy with the passivant beside it. This site's other passivants may count from the higher form, so their energies needn't compare with these. Bare: In HSE06 these atoms have left their sites in the clean stack, by up to 1.7 Å: in charge +2, Al13 and O188; in charge −1 and −2, Al13. The energies and levels of such a charge include that rearrangement. Bare: In HSE06's charge +2, −1 and −2 the stack has rebonded well beyond the defect, and an atom over 5 Å away has moved by over 1 Å. Its energy and levels include that rearrangement. With the passivant: In HSE06 these atoms have left their sites in the clean stack, by up to 2.7 Å: in charge +3, Al13 and O188; in charge 0, H236; in charge −1, H236 and Al13. The energies and levels of such a charge include that rearrangement. With the passivant: In HSE06's charge +3 and −1 the stack has rebonded well beyond the defect, and an atom over 5 Å away has moved by over 1 Å. Its energy and levels include that rearrangement. With the passivant: In HSE06 the far atoms' potential fits the model of charge −1 poorly, so its correction is less sure. ", "HSE06": 4.62, "HISS": 5.46, "TASK": 4.3, "r²SCAN": 3.8}], "agreement": {"margin": 0.05, "HISS against HSE06": {"on_each_member's_sign": {"agree": 2, "disagree": 0}, "on_each_pair's_order": {"agree": 0, "disagree": 0, "too_close_to_tell": 1}, "mean_difference": 0.835, "mean_absolute_difference_as_percent_of_the_mean_size": 18.0, "mean_absolute_difference_in_changes_between_members_as_percent_of_their_mean_size": null}, "TASK against HSE06": {"on_each_member's_sign": {"agree": 2, "disagree": 0}, "on_each_pair's_order": {"agree": 0, "disagree": 0, "too_close_to_tell": 1}, "mean_difference": -0.23, "mean_absolute_difference_as_percent_of_the_mean_size": 5.0, "mean_absolute_difference_in_changes_between_members_as_percent_of_their_mean_size": null}, "r²SCAN against HSE06": {"on_each_member's_sign": {"agree": 2, "disagree": 0}, "on_each_pair's_order": {"agree": 0, "disagree": 0, "too_close_to_tell": 1}, "mean_difference": -0.835, "mean_absolute_difference_as_percent_of_the_mean_size": 18.0, "mean_absolute_difference_in_changes_between_members_as_percent_of_their_mean_size": null}}}, {"quantity": "the level 0/−1 with the passivant, in eV over the valence edge of amorphous Al₂O₃", "methods_and_checks": ["Plane-wave PAW DFT, with waves that fade out about a cutoff of 510 eV and end at 561, the one k-point (¼, ¼, ¼) and 0.01 eV of Gaussian smearing. The meta-GGA r²SCAN and the screened hybrid HSE06 each relaxed all the atoms, at a fixed lattice. The learned potential PET-MAD proposed the forms. Each defect is in its lowest held charge, and a group such as OH is whole unless a note says otherwise. A layer's band edges are calculated apart, in the same functional on a k-mesh, and lined up by the potential at its inner atoms. They are the bulk material's, and lack a thin layer's confinement, though a monolayer's are those of the lone sheet. A crystal's have r²SCAN's shift from spin–orbit coupling, which nothing else has, and a glass's lie in the tails of its bands. Against 10 measured activation energies of H₂'s reaction with dangling bonds and of the H's loss, with zero-point terms, HSE06 was 0.35 eV off on average (16% of their size). That missed our marks, but beat predicting no change between like cases. The others' mean misses were: HISS 0.36 eV (17%), r²SCAN 0.39 eV (18%). At the Si and Ge of a channel, its barriers counted from H₂ in the gas were on average 0.33 eV too low (21%), and its energies to free an H atom 0.48 eV too high (18%). Some of the measured barriers count from H₂ dissolved in the oxide, which could move that first error by 0.1 eV (6%) either way. Those are all in Si, SiGe, SiC or SiO₂, and no other material's, passivant's or step's energy was checked. r²SCAN's anharmonic X–H stretches were on average 2.6% from 12 measured ones, some of them on free surfaces. That failed our check, as it did no better between like cases than predicting no change. Against 10 measured levels of dangling bonds at Si and SiC under SiO₂, HSE06 was 0.58 eV off on average (28% of the gap). That failed our check, as it did no better between like cases than predicting no change. On Si its +1/0 levels were on average 0.31 eV too low (28%), and its 0/−1 levels 0.13 eV too high (12%). On SiC those of a C adatom over a second-layer C, which may not be the measured centre, were 2.01 eV too high (62%). Against 46 measured levels of main-group defects in bulk crystals, placed in the middle of such stacks' channels, HSE06 gave a value for 43, and was 0.13 eV off on average (7% of the gap). That missed our marks, but beat predicting no change between like cases. Against 24 measured levels of transition metals placed likewise, HSE06 was 0.18 eV off on average (13% of the gap). That passed our check. Against 9 measured levels in insulators, which are less surely assigned, HSE06 gave a value for 7, and was 0.54 eV off on average (8% of the insulator's calculated gap), mostly too low. That missed our marks, but beat predicting no change between like cases. Against 36 measured valence offsets at insulators, HSE06 was 0.73 eV off on average (36% of their size), mostly too low. That missed our marks, but beat predicting no change between like cases. HSE06's isotropic hyperfine couplings were a median of 22% from 9 measured ones. That missed our marks, but beat predicting no change between like cases."], "members": [{"member": "F", "note": "In HSE06 these two charges are never the lowest together. Bare: In r²SCAN charge +2 lies 0.91 eV lower, by its relaxation alone, once the defect has moved to a site nearby, which isn't counted here. With the passivant: In HSE06 these atoms have left their sites in the clean stack, by up to 1.9 Å: in charge −1, F236. The energies and levels of such a charge include that rearrangement. With the passivant: In HSE06's charge −1 the stack has rebonded well beyond the defect, and an atom over 5 Å away has moved by over 1 Å. Its energy and levels include that rearrangement.", "HSE06": 4.21, "HISS": 5.07, "TASK": 4.26, "r²SCAN": 3.5}, {"member": "H", "note": "In HSE06 these two charges are never the lowest together. In HSE06's charge +3 the passivant has left the vacancy's neighbours, and bonds only to O96. That charge's energies and levels are those of the open vacancy with the passivant beside it. In HSE06's charge +2 the passivant has left the vacancy's neighbours, and bonds only to O71. That charge's energies and levels are those of the open vacancy with the passivant beside it. This site's other passivants may count from the higher form, so their energies needn't compare with these. Bare: In HSE06 these atoms have left their sites in the clean stack, by up to 1.7 Å: in charge +2, Al13 and O188; in charge −1 and −2, Al13. The energies and levels of such a charge include that rearrangement. Bare: In HSE06's charge +2, −1 and −2 the stack has rebonded well beyond the defect, and an atom over 5 Å away has moved by over 1 Å. Its energy and levels include that rearrangement. With the passivant: In HSE06 these atoms have left their sites in the clean stack, by up to 2.7 Å: in charge +3, Al13 and O188; in charge 0, H236; in charge −1, H236 and Al13. The energies and levels of such a charge include that rearrangement. With the passivant: In HSE06's charge +3 and −1 the stack has rebonded well beyond the defect, and an atom over 5 Å away has moved by over 1 Å. Its energy and levels include that rearrangement. With the passivant: In HSE06 the far atoms' potential fits the model of charge −1 poorly, so its correction is less sure. ", "HSE06": 4.2, "HISS": 5.06, "TASK": 3.86, "r²SCAN": 3.48}], "agreement": {"margin": 0.05, "HISS against HSE06": {"on_each_member's_sign": {"agree": 2, "disagree": 0}, "on_each_pair's_order": {"agree": 0, "disagree": 0, "too_close_to_tell": 1}, "mean_difference": 0.86, "mean_absolute_difference_as_percent_of_the_mean_size": 20.5, "mean_absolute_difference_in_changes_between_members_as_percent_of_their_mean_size": null}, "TASK against HSE06": {"on_each_member's_sign": {"agree": 2, "disagree": 0}, "on_each_pair's_order": {"agree": 0, "disagree": 0, "too_close_to_tell": 1}, "mean_difference": -0.145, "mean_absolute_difference_as_percent_of_the_mean_size": 4.6, "mean_absolute_difference_in_changes_between_members_as_percent_of_their_mean_size": null}, "r²SCAN against HSE06": {"on_each_member's_sign": {"agree": 2, "disagree": 0}, "on_each_pair's_order": {"agree": 0, "disagree": 0, "too_close_to_tell": 1}, "mean_difference": -0.715, "mean_absolute_difference_as_percent_of_the_mean_size": 17.0, "mean_absolute_difference_in_changes_between_members_as_percent_of_their_mean_size": null}}}]}